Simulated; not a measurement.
{"film": "amorphous In–Ga–Zn oxide (In:Ga:Zn = 4:2:3)", "defect": "an oxygen vacancy", "method": "Plane-wave PAW DFT in VASP 6.6.1, with the potentials In_d, Ga_d_GW, Zn, O and H, at 450 eV, in a periodic amorphous cell of about 72 metal atoms, made self-consistent at the one k-point (¼, ¼, ¼). Each run begins with a rough one in PBEsol, which in a charged cell gives a BRMIX warning, as it starts from neutral atoms. Every run is a single point at a structure that r²SCAN relaxed in our DFT code, in a cell that a learned potential had quenched. A defect's structure is a minimum from a search about one site. It needn't be the lowest there, nor its charge the stable one. The cell has one defect for about 100 O, and a uniform background cancels any charge. Its O are matched to the perfect film's by the least movement, which also names any vacant site, and a distance from the defect is from the nearest of that site and its H. r²SCAN and LAK are meta-GGAs, and HSE06 is a screened hybrid. A quadrupole coupling, as NMR sees it, is C_Q = eQV_zz/h, where V_zz is the largest principal value in size of the electric field gradient at the nucleus, with the atoms at rest and no spin. η is that tensor's asymmetry, from 0 to 1, and near 1 the sign of C_Q means little. Q is 2.85783 for ²H, −25.58 for ¹⁷O, 772 for ¹¹⁵In, 107 for ⁷¹Ga and 122 for ⁶⁷Zn, in mb (Pyykkö, Mol. Phys. 116, 1328, 2018), the last good to 8%. The cores are frozen, so their polarisation is left out. The atoms described are any H, any hydroxyl's O, the nearest metal to any H on metal and, where electrons are trapped, the nearby metal or pair of metals whose spheres gain most s electrons in r²SCAN. Beside an H, those must also match the metals that hold the electrons in our DFT code. If that leaves no O or no metal, the most changed one is added, which is that within 4 Å whose 1s level the defect moves most, up or down. In, Ga and Zn count as bonded to O within 2.65, 2.35 and 2.5 Å, and to H within 2.45, 2.2 and 2.25, and H to O within 1.3.", "film's_making": "The film is modelled by 6 cubic, periodic and stoichiometric cells of 168 atoms, with no surface and no hydrogen of their own. A learned potential cooled each from a melt, at 10 K/ps from 1,900 to 700 K, at no pressure. 2 more of this film's cells were dropped for beginning to crystallise. r²SCAN relaxed the cells to zero pressure, though a cube keeps a shear stress of about 1 GPa, and aged them: it put a vacancy (neutral, and +2) or a proton at each O, or a hydride beside each metal atom, relaxed, undid that and relaxed again, and kept any form that was over 0.04 eV lower with no O–O or metal–metal bond. A wider search can still find lower ones. A sputtered or ALD film isn't made so, and its structure may differ.", "known_errors": "Against PySCF's r²SCAN with all electrons in 11 small molecules, the gradients at In, Ga and Zn were on average 10 to 12% too small with the usual potentials, and 2 to 4% with semicore ones, which free the next s and p shells. With either they were about 4% too small at O, and 3% too large at H. In four cells of amorphous InGaZnO₄, semicore potentials raised In's by 10%, Ga's by 9% and Zn's by 4%. No value here is corrected for that. In five defects' cells with the usual potentials, a cutoff of 600 eV or four k-points moved an element's in r²SCAN by under 1% on average. No larger cell was tried, and no second code has repeated a film.", "lab_check": "Against seven measured couplings of Zn, Ga and O in crystalline oxides and hydroxides, r²SCAN's median miss was 20%, which misses our bar of 15%, LAK's 20% and HSE06's 18%. r²SCAN's were 20 to 26% too small at three Ga, 43% at the one Zn, and up to 17% too large at three O. With semicore potentials, which we tried afterwards, its median miss was 18%. We found none at In or H, or in a film.", "series": "Quadrupole couplings: oxygen vacancies in amorphous In–Ga–Zn oxide (In:Ga:Zn = 4:2:3)", "cell": {"name": "cell 4, site 80", "atoms_with_no_defect": "In32 Ga16 Zn24 O96", "side_Å": 12.96, "film's_density_g/cm³": 6.04}, "charge": "+2", "metals_about_the_vacant_site_in_the_perfect_film": "In2GaZn", "atoms_within_4_Å_of_the_defect_or_described_below,_by_their_numbers_in_this_cell,_xyz_in_Å": "the vacant site: 0.00 0.00 0.00; O 72: 1.14 -1.45 -0.07; Zn 68: 1.73 0.18 -0.99; In 18: -1.37 -1.59 0.70; O 102: -0.88 -0.13 2.09; Ga 47: -0.74 1.61 1.48; O 94: -1.00 2.08 -0.33; O 95: 0.55 0.40 -2.55; In 27: -1.54 0.78 -2.01; O 162: -2.68 -0.11 -0.42; O 78: 2.21 1.58 0.24; Zn 60: 0.53 -2.84 -1.20; Ga 40: 2.26 1.22 2.01; O 110: -1.40 -2.83 -1.03; O 133: 0.71 2.08 2.52; In 19: 2.60 -1.96 1.29; O 106: 2.24 -0.53 2.72; O 108: -0.16 -2.82 2.31; O 155: -2.39 2.18 2.10; In 23: 0.30 -1.23 3.72; O 142: -1.85 -0.88 -3.39; O 100: 3.44 0.40 -1.96; In 16: 0.09 3.78 -1.25", "about_this_form": ["A wider search in r²SCAN has since found a lower form at this site and charge."], "nuclei": [{"nucleus": "¹⁷O of atom 72", "is": "the most changed O within 4 Å", "neighbours_(and_how_many_O_each_metal_has)": "Zn at 1.89 Å (4 O), Zn at 1.96 Å (4 O), In at 2.05 Å (4 O), In at 2.62 Å (6 O)", "from_the_defect_Å": 1.84, "in_the_perfect_film": "Zn at 1.89 Å (4 O), Zn at 2.02 Å (4 O), In at 2.04 Å (5 O), Zn at 2.14 Å (4 O)", "moved_from_there_Å": 1.21, "in_the_perfect_film_in_r²SCAN": {"C_Q_MHz": -1.96, "η": 0.1}, "C_Q_MHz": {"r²SCAN": 3.11, "LAK": 2.91, "HSE06": 3.25}, "η": {"r²SCAN": 0.64, "LAK": 0.65, "HSE06": 0.69}}, {"nucleus": "¹¹⁵In of atom 19", "is": "the most changed metal within 4 Å", "neighbours": "O at 2.05, 2.05, 2.06 and 2.16 Å; nearest metal Zn at 3.24 Å", "from_the_defect_Å": 3.5, "in_the_perfect_film": "O at 2.04, 2.04, 2.06, 2.25 and 2.40 Å; nearest metal Zn at 3.04 Å", "moved_from_there_Å": 0.3, "in_the_perfect_film_in_r²SCAN": {"C_Q_MHz": 266, "η": 0.56}, "C_Q_MHz": {"r²SCAN": -198, "LAK": -196, "HSE06": -211}, "η": {"r²SCAN": 0.95, "LAK": 0.93, "HSE06": 0.92}}], "other_atoms_within_4_Å": {"columns": "the atom (and its neighbours), its distance from the defect in Å, C_Q in MHz in the perfect film in r²SCAN, the same here in r²SCAN, LAK and HSE06, and η here in r²SCAN", "rows": ["Zn 68 (4 O) 2.00 35.4 18.4 18.8 18.9 0.37", "In 18 (6 O) 2.21 199 -261 -259 -276 0.52", "O 102 (In2GaZn) 2.27 1.51 3.27 3.01 3.45 0.14", "Ga 47 (4 O, was 5 O) 2.31 9.6 -13.5 -13.5 -13.9 0.75", "O 94 (In2GaZn) 2.33 -1.66 -2.95 -2.87 -3.04 0.34", "O 95 (In2GaZn) 2.64 -1.62 -1.62 -1.62 -1.62 0.96", "In 27 (6 O) 2.65 234 138 135 144 0.27", "O 162 (In2Ga) 2.71 3.84 4.79 4.50 5.00 0.73", "O 78 (GaZn2, was InGaZn) 2.73 4.75 4.56 4.33 4.69 0.55", "Zn 60 (4 O) 3.13 -23.1 -15.7 -15.8 -16.4 0.80", "Ga 40 (4 O) 3.26 39.8 20.5 20.5 21.3 0.60", "O 110 (In3Zn) 3.32 3.35 3.64 3.33 3.87 0.87", "O 133 (InGa2) 3.34 6.50 6.41 6.05 6.63 0.28", "O 106 (In3Ga, was In2Ga) 3.56 3.20 2.21 2.08 2.35 0.58", "O 108 (In3Zn) 3.65 -0.72 1.35 1.24 1.41 0.85", "O 155 (GaZn3) 3.86 3.06 2.26 2.12 2.39 0.75", "In 23 (6 O) 3.93 -150 -180 -178 -191 0.31", "O 142 (In3Zn) 3.96 -3.40 -3.74 -3.52 -3.94 0.20", "O 100 (In2Zn2) 3.98 -2.54 -2.65 -2.45 -2.81 0.34", "In 16 (5 O) 3.98 347 -351 -347 -371 0.85"]}, "run_times": ["r²SCAN ground state, with core levels and field gradients, in VASP, 2 runs (167 to 168 atoms): 431 to 626 s each on 16 vCPUs (AMD EPYC, Intel Xeon).", "LAK ground state, with core levels and field gradients, in VASP (167 atoms): 653 s on 16 vCPUs (Intel Xeon).", "HSE06 ground state, with core levels and field gradients, in VASP (167 atoms): 3,676 s on 16 vCPUs (AMD EPYC)."]}